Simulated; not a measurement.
{"formula": "V2Cr4Zn3C3", "space_group": "C2/c", "property": "plasma frequency and Fermi velocity", "method": {"name": "r²SCAN", "program": "The DFT code and BoltzTraP2 26.3.1", "known_error": "In our tests on 28 metals, its plasma frequencies missed the measured ones by 13% in the median and were mostly too high, most of all in the magnets Fe and FeSn, at 1.7 and 2.6 times the measured."}, "notes": ["BoltzTraP2 interpolated the bands from 580 irreducible k-points. The sums over the Fermi surface are at 300 K, without spin–orbit coupling. The plasma frequency is Drude's, unscreened. All electrons are taken to have one mean free path λ, which isn't calculated. Correlations that make electrons heavier are left out.", "These are the figures of the magnetic order that is given, and can change much with that order.", "The remaining notes are on the crystal's structure and ground state.", "r²SCAN puts the magnetic metals Cr, Fe and Co too low in energy beside many of their compounds, so one that has been made can seem unstable, most of all where that element is among its competing phases.", "r²SCAN can give a metal moments that are too large, or that the real one lacks, and can choose the wrong order."], "structure": {"cell": {"a": 8.644, "b": 4.993, "c": 13.116, "beta": 102.74}, "sites": [["V", "8f", 0.0547, 0.0837, 0.9121], ["Cr", "8f", 0.1102, 0.4165, 0.082], ["Cr", "8f", 0.2231, 0.4158, 0.418], ["Zn", "4e", 0, 0.5634, 0.25], ["Zn", "8f", 0.1758, 0.0925, 0.2495], ["C", "4c", 0.25, 0.25, 0], ["C", "8f", 0.0828, 0.2488, 0.5]], "relaxed_in": "r²SCAN", "starting_structure": "a calculated one from the Open Quantum Materials Database"}, "values": {"plasma_frequency_eV": 1.74, "rms_fermi_velocity_1e5_m_per_s": 1.62, "resistivity_times_mean_free_path_1e-16_ohm_m2": 28.0, "lowest_plasma_frequency_eV": 0.61, "highest_plasma_frequency_eV": 2.21, "resistivity_times_mean_free_path_along_best_axis_1e-16_ohm_m2": 18.3, "resistivity_times_mean_free_path_along_worst_axis_1e-16_ohm_m2": 188}, "ground_state": {"method": "r²SCAN", "program": "dft", "energy_above_hull_meV_per_atom": 116, "magnetic_order": "antiferromagnetic"}, "notes_on_the_results": {"notes": ["The plasma frequency is 2.21 eV along b, 1.97 along a and 0.61 normal to the ab plane, with a root mean square of 1.74. On their own k-mesh, these sums have 0.51 states per eV and atom at the Fermi level.", "The resistivity times λ is 18.3 × 10⁻¹⁶ Ω m² along b, 21.2 along a and 188 normal to the ab plane, with a harmonic mean of 28.0."]}, "run_times": {"this_property": ["r²SCAN single point with band energies, 6 runs (24 atoms, 363 k-points, spin-polarised): from 2.8 min (bands at 86 k-points) to 7.1 min (bands at 320 k-points) on 16 vCPUs, summing to 30 min.", "BoltzTraP2, band interpolation and Boltzmann transport, 3 runs (24 atoms, 18 bands): from 5 s (86 irreducible k-points) to 8 s (213 irreducible k-points) on 4 vCPUs (AMD EPYC), summing to 20 s.", "Together these used 8.1 vCPU-hours."]}}